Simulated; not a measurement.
{"formula": "U2Fe3Ge", "space_group": "P6_3/mmc", "property": "surface energy and work function", "of": {"face": "(1 0 -1 0)", "terminations": ["2 Ge, with 2 Fe at 0.77 Å beneath it as cut", "2 Fe, with U2Fe at 0.74 Å beneath it as cut"]}, "method": {"name": "r²SCAN on a slab", "program": "dft", "known_error": "In our r²SCAN tests on four faces of Fe and Ni, work functions were 0.25 to 1.0 eV too low, and Fe's mean surface energy matched measurement; other magnets' are untested."}, "notes": ["The slab was started in the crystal's magnetic order, and no other was tried at the face.", "Its f electrons can settle in other orbitals than the crystal's, which isn't checked directly. In our tests that moved a metal's surface energy by about 0.1 J/m², and made an oxide's far too high.", "The surface stress is rough: in our test on one face of a metal, it went from 0.8 to 1.9 N/m with the mesh and the thickness.", "The moments are sizes, for each element's outermost atoms, however deep those lie. Each is within a sphere whose radius is about 0.4 of its atom's shortest bond, so a change in that bond at the face changes the value by that alone.", "The slab's two sides differ, so its energy and stress are their means, and any pair of numbers is in the order of the terminations.", "The slab is bare and stoichiometric. A learned potential (PET-OMat) chose its cut and starting positions, from which r²SCAN relaxed it, with its middle held. A reconstruction may have been missed, and no other thickness was tried.", "The values leave out spin–orbit coupling.", "The remaining notes are on the crystal's structure and ground state.", "r²SCAN puts the magnetic metals Cr, Fe and Co too low in energy beside many of their compounds, so one that has been made can seem unstable, most of all where that element is among its competing phases.", "A partly filled 5f shell has several states in r²SCAN, and a calculation can end in one that is up to 0.1 eV per atom above the lowest, with another gap and another ranking of the magnetic orders. In our tests, r²SCAN's volumes for metals with moments on uranium ran from 4% too small to 7% too large.", "DFT can miss strong correlation in the 5f bands of uranium, so the real states at the Fermi level may be quite different.", "r²SCAN can give a metal moments that are too large, or that the real one lacks, and can choose the wrong order."], "caution": "The crystal's structure or ground state is in some doubt; see the notes after the results.", "values": {"mean_surface_energy_J_per_m2": 1.86, "work_function_eV": [4.73, 3.72], "mean_tensile_surface_stress_averaged_over_directions_N_per_m": 0.5, "outer_atoms_move_out_from_slab_middle_A": [{"Ge": -0.13}, {"Fe": -0.21}], "moment_within_spheres_of_topmost_atoms_μB": [{"Fe": 2.66, "U": 2.26}, {"Fe": 2.61, "U": 2.47}], "their_moment_within_spheres_in_the_crystal_μB": [{"Fe": 2.33, "U": 1.77}, {"Fe": 2.33, "U": 1.77}]}, "structure": {"cell": {"a": 5.193, "c": 8.04}, "sites": [["U", "4f", "1/3", "2/3", 0.0836], ["Fe", "6h", 0.8282, 0.6564, 0.25], ["Ge", "2a", 0, 0, 0]], "relaxed_in": "r²SCAN", "starting_structure": "a calculated one from the Materials Project", "slab": {"atoms": 36, "thickness_A": 13.5, "surface_cell": {"a": 5.19, "b": 8.04, "gamma": 90.0}}}, "ground_state": {"method": "r²SCAN", "program": "dft", "energy_above_hull_meV_per_atom": 11, "magnetic_order": "ferrimagnetic"}, "notes_on_the_results": {"notes": ["The cut breaks 19.2 U–Fe (2.92 Å), 14.4 Fe–Ge (2.54 Å), 14.4 U–Ge (3.07 Å), 9.6 Fe–Fe (2.68 Å) and 4.8 U–U (3.29 Å) bonds per nm², for the two new faces together.", "Another cut of this face gives 1.83 J/m².", "The remaining notes are on the crystal's structure and ground state.", "The ground state's moments on uranium are the spins alone, without the orbital moments that spin–orbit coupling brings. The real moments on uranium, and their order, may be quite different, and in many such metals they vanish."]}, "run_times": {"this_property": ["The learned potential PET-OMat, first guess at the structure, which DFT may not use (12 atoms): 9 s on 4 vCPUs (Intel Xeon).", "The learned potential PET-OMat, screening and relaxations of candidate slabs, 3 runs (at most 96 atoms): from 3.9 min (1 face) to 12 min (12 faces) on 16 vCPUs (AMD EPYC), summing to 21 min.", "r²SCAN relaxation in a fixed cell, 5 runs (spin-polarised, cell with vacuum): from 91 s (24 atoms, 49 k-points, 7 steps) to 69 min (72 atoms, 16 k-points, 15 steps) on 16 vCPUs (Intel Xeon), summing to 1.7 h.", "r²SCAN relaxation in a fixed cell (72 atoms, 16 k-points, spin-polarised, cell with vacuum, 17 steps): 80 s on one H100 GPU.", "r²SCAN relaxation in a fixed cell (72 atoms, 16 k-points, spin-polarised, cell with vacuum, 21 steps): 59 min on 32 vCPUs (Intel Xeon).", "r²SCAN single point, 2 runs (spin-polarised): 1.7 min (12 atoms, 1,089 k-points) and 11 min (24 atoms, 121 k-points, cell with vacuum) on 4 vCPUs (Intel Xeon).", "r²SCAN single point, 6 runs (spin-polarised): from 83 s (12 atoms, 1,155 k-points) to 30 min (72 atoms, 36 k-points, cell with vacuum) on 16 vCPUs, summing to 57 min.", "r²SCAN single point, 2 runs (spin-polarised): 13 s (24 atoms, 612 k-points) and 31 s (72 atoms, 36 k-points, cell with vacuum) on one H100 GPU.", "r²SCAN single point (72 atoms, 36 k-points, spin-polarised, cell with vacuum): 17 min on 32 vCPUs (Intel Xeon).", "Together these used 90 vCPU-hours and 2.1 min of an H100.", "These runs were for 7 cuts of its faces together."]}}